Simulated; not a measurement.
{"formula": "Y2Ni3Ru", "space_group": "R-3m", "property": "Mössbauer parameters", "of": {"nucleus": "99Ru"}, "method": {"name": "r²SCAN", "program": "dft", "known_error": "In our tests its isomer shifts missed 11 measured ones by 0.06 mm/s on average, of a range of 1.9."}, "notes": ["The parameters are for atoms at rest. Velocities are for the γ ray of 89.4 keV. The coupling is eQVzz, for the excited level's tabulated quadrupole moment Q of +231 mb (Stone, IAEA, INDC(NDS)-0833, 2021).", "The isomer shift is against Ru metal, from the density at the nucleus by a straight line that is fitted to the measured shifts of 11 sites. Four of those are complex ions, which we calculated in salts of our own choice. We haven't compared this nucleus's calculated couplings with measured ones."], "structure": {"cell": {"a": 5.042, "c": 12.816}, "sites": [["Y", "6c", 0, 0, 0.3758], ["Ni", "9d", 0.5, 0, 0.5], ["Ru", "3a", 0, 0, 0]], "relaxed_in": "r²SCAN", "starting_structure": "a calculated one from the Alexandria database"}, "values": {"sites": {"Ru": {"isomer_shift_mm_per_s": 0.1, "quadrupole_coupling_mm_per_s": -0.55, "Vzz_1e21_V_per_m2": -7.13, "asymmetry": 0, "Vzz_axis": "along c"}}}, "ground_state": {"method": "r²SCAN", "program": "dft", "energy_above_hull_meV_per_atom": 22, "magnetic_order": "none"}, "notes_on_the_results": {"notes": ["By Löwdin's projections, Ru's d orbitals hold 7.58 electrons, and dxy + dx²−y² − (dxz + dyz)/2 − dz² is +0.25, with z along the axis of Vzz. These counts move charge from anions to cations, so they compare only between sites with like neighbours, and to about 0.03 electron. A positive imbalance makes Vzz more positive, but uneven p orbitals, which aren't counted, often outweigh it."]}, "run_times": {"this_property": ["r²SCAN single point with electric field gradients (6 atoms, 16×16×16 k-mesh): 14 s on 16 vCPUs (AMD EPYC).", "r²SCAN single point with electric field gradients (6 atoms, 2,000 k-points): 19 s on 4 vCPUs (AMD EPYC).", "r²SCAN single point (6 atoms, 1,024 k-points): 14 s on 4 vCPUs (AMD EPYC).", "Together these used 5.9 vCPU-minutes."]}}